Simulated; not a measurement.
{"formula": "MgMnSbO6", "space_group": "P-31c", "property": "lattice thermal conductivity", "of": {"temperature_K": 300}, "method": {"name": "the phonons' Boltzmann equation with three-phonon, four-phonon and isotope scattering but none by electrons or spins, and wave-like tunnelling between branches, on forces from r²SCAN+U", "program": "The DFT code, phono3py 4.13 and FourPhonon 1.3, with our own scripts for the force constants", "known_error": "In our test on six metals, against the lattice's part in published calculations that have the electrons' scattering, three came within 15% and three were about 2 to 4 times too high, and four carbides and nitrides that we checked for their high values were 4 to 9 times too high."}, "notes": ["The crystal is taken as perfectly ordered, and any mixing of its elements on one kind of site, as in a solid solution, would usually lower the conductivity, and greatly if their masses differ widely.", "The conductivity is a mean over directions, for the perfect lattice as it is at 0 K, whether or not that survives to this temperature.", "The force constants were fitted to the forces in 78 randomly displaced supercells, without the long-range forces of Born charges, which need a gap.", "The forces are those of the ferromagnetic state that was calculated, at 0 K. Heat that the spins carry is left out, and so is their scattering of phonons. That scattering would lower the lattice's part, above all where the spins are disordered.", "The strongest bonds set the cubic forces' share, which says little of a loosely held atom.", "The carriers' medians are weighted by the heat that each mode carries, and that of the free path needn't be the product of the other two. These medians follow whichever modes still carry the heat, so more scattering can raise them.", "Branches are counted from the lowest at each wavevector.", "The phonons' mesh has 405 wavevectors, and a listed mode's share of the heat is that of all its equivalent wavevectors together. The modes nearest Γ also stand for the longer waves that the mesh misses, so their shares, and those of the lowest frequencies, depend on the mesh.", "Tunnelling between branches is in the conductivity, and is left out of the shares of the heat and of the medians.", "The heat capacity and the diffusivity too are the vibrations' alone.", "The supercells' electrons are smeared by 0.2 eV, which weakens any anomaly that comes from the Fermi surface.", "Wavevectors q are in the reciprocal axes of the conventional cell.", "The values leave out spin–orbit coupling.", "The remaining notes are on the crystal's structure and ground state.", "r²SCAN+U can choose the wrong magnetic order, or give one to a crystal that really has none."], "caution": "Some of these results are doubtful; see the notes after them.", "values": {"conductivity_W_per_m_K": 5.4, "conductivity_by_axis_W_per_m_K": {"a": 6.2, "b": 6.2, "c": 3.6}, "isotopically_pure_conductivity_W_per_m_K": 5.4, "conductivity_in_100_nm_grains_W_per_m_K": 3.8, "conductivity_by_axis_within_one_100_nm_grain_W_per_m_K": {"a": 4.3, "b": 4.3, "c": 2.7}, "frequency_below_which_heat_is_carried_in_100_nm_grains_cm-1": {"50%": 94, "90%": 231}, "percent_of_heat_by_the_lowest_three_branches_in_100_nm_grains": 51, "lattice_thermal_diffusivity_mm2_per_s": 1.9, "isochoric_heat_capacity_MJ_per_m3_K": 2.86, "heat_carriers": {"median_free_path_nm": 28, "median_speed_km_per_s": 3.5, "median_lifetime_ps": 8.1, "percent_of_heat_capacity_that_carries_half_the_heat": 0.82}, "frequency_below_which_heat_is_carried_cm-1": {"50%": 77, "90%": 165}, "percent_of_heat_by_frequency_cm-1": {"0 to 50": 23, "50 to 100": 41, "100 to 150": 24, "150 to 200": 3, "200 to 250": 3, "250 to 300": 1, "300 to 350": 2, "over 350": 3}, "percent_of_heat_by_branch": {"1": 11, "2": 27, "3": 23, "4": 6, "5": 14, "6": 6, "7 to 54": 13}, "modes_that_carry_the_most_heat": [{"branch": 3, "at": "q = (1/9, 0, 0)", "equivalent_wavevectors": 6, "frequency_cm-1": 63, "speed_km_per_s": 7.2, "lifetime_ps": 18, "percent_of_heat": 10.9}, {"branch": 2, "at": "q = (1/9, 0, 0)", "equivalent_wavevectors": 6, "frequency_cm-1": 36, "speed_km_per_s": 4.1, "lifetime_ps": 50, "percent_of_heat": 9.6}, {"branch": 3, "at": "q = (0, 0, 1/5)", "equivalent_wavevectors": 2, "frequency_cm-1": 44, "speed_km_per_s": 5.5, "lifetime_ps": 37, "percent_of_heat": 4.2}, {"branch": 2, "at": "q = (1/9, 0, 1/5)", "equivalent_wavevectors": 12, "frequency_cm-1": 41, "speed_km_per_s": 3.7, "lifetime_ps": 13, "percent_of_heat": 3.4}, {"branch": 1, "at": "q = (1/9, 0, 1/5)", "equivalent_wavevectors": 12, "frequency_cm-1": 40, "speed_km_per_s": 3.5, "lifetime_ps": 12, "percent_of_heat": 3.1}, {"branch": 5, "at": "q = (1/9, 1/9, 0)", "equivalent_wavevectors": 6, "frequency_cm-1": 105, "speed_km_per_s": 6.3, "lifetime_ps": 8.2, "percent_of_heat": 2.8}, {"branch": 5, "at": "q = (1/9, 1/9, 1/5)", "equivalent_wavevectors": 6, "frequency_cm-1": 111, "speed_km_per_s": 5.7, "lifetime_ps": 8.6, "percent_of_heat": 2.2}, {"branch": 5, "at": "q = (2/9, 0, 1/5)", "equivalent_wavevectors": 12, "frequency_cm-1": 121, "speed_km_per_s": 5.2, "lifetime_ps": 5.5, "percent_of_heat": 2.2}], "heat_capacity_weighted_anharmonic_linewidth_percent_of_frequency": 2.1, "cubic_forces_at_classical_thermal_displacements_percent_of_harmonic": 18, "four_phonon_percent_of_heat_carrying_phonons_scattering": 3, "tunnelling_percent_of_conductivity": 6}, "structure": {"cell": {"a": 5.049, "c": 8.756}, "sites": [["Mg", "2b", 0, 0, 0], ["Mn", "2c", "1/3", "2/3", 0.25], ["Sb", "2d", "2/3", "1/3", 0.25], ["O", "12i", 0.0133, 0.3585, 0.1319]], "relaxed_in": "r²SCAN+U (U = 1.7 eV on Mn)", "starting_structure": "a calculated one from the Alexandria database"}, "ground_state": {"method": "r²SCAN+U", "program": "dft", "energy_above_hull_meV_per_atom": 150, "magnetic_order": "ferromagnetic"}, "notes_on_the_results": {"notes": ["In r²SCAN+U the crystal has no gap, or one of under 0.1 eV. Heat that electrons carry, which is most of a good metal's, is left out, and so is their scattering of phonons. In our test, InAs, InSb and black phosphorus, whose calculated gaps are under 0.1 eV, came within 13% of their measured conductivities. Cu, TiC and θ-TaN came within 15% of the lattice's part in published calculations that have that scattering, but W was 4 times as high. Al was about 2 to 3.5 times as high as published even without it. TiN, HfN, TaC and NbC, which were checked for their high values, were 4 to 9 times as high as published lattice parts.", "The conductivity would be 3% higher without four-phonon scattering, and 1% lower in the relaxation-time approximation.", "Our own correction for the longest sound waves, which phono3py's mesh samples poorly, gives 15% of the conductivity.", "The grains' walls are taken to scatter every phonon. The conductivity in grains includes 0.33 W/(m K) of tunnelling, which was calculated again with the walls' scattering added to the modes' widths. The values by axis within one grain include tunnelling.", "Tunnelling isn't calculated again for the mean values without four-phonon scattering and with one isotope of each element, but is held at 0.33 W/(m K).", "By the fitted force constants, the lowest optical mode at Γ is 75 cm⁻¹, moving the atoms mostly perpendicular to c, with 53% of its kinetic energy on Sb, 26% on O and 21% on Mn; and the lowest mode of the waves that double the cell, at A, is 55 cm⁻¹, moving the atoms mostly perpendicular to c, with 47% of its kinetic energy on Sb, 29% on O and 20% on Mn. A mode can be low because its atoms are heavy, so these shares needn't show which atom is held most loosely. But a separate calculation by frozen waves gave 44 cm⁻¹ for the lowest mode of the waves that double the cell. So at least one of the two calculations is off there, and the conductivity may be too.", "A separate calculation of its harmonic spectrum, by frozen waves, found no imaginary mode at its own wavevectors.", "The remaining notes are on the crystal's structure and ground state.", "The crystal comes out as a metal with its U, which suits insulators: a U favours moments, and an order of charges or orbitals that would open a gap can be missed."]}, "run_times": {"this_property": ["Drawing of randomly displaced supercells: 2 s on 4 vCPUs (AMD EPYC).", "r²SCAN+U single point, 82 runs (spin-polarised): from 18 s (54 atoms, 30 k-points) to 6.1 min (90 atoms, 48 k-points) on 16 vCPUs, summing to 3.0 h.", "phono3py and FourPhonon, phonon Boltzmann transport with three-phonon scattering and randomly sampled four-phonon processes, after a fit of force constants to given forces (18 atoms, 405 three-phonon q-points): 3.6 min on 16 vCPUs (AMD EPYC).", "Together these used 49 vCPU-hours."]}}